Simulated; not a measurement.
{"formula": "Ca2RuIrO6", "space_group": "C2/m", "property": "magnetic ordering temperature, exchange couplings and magnons", "method": {"name": "r²SCAN linear response, with a classical Monte Carlo", "program": "The DFT code and UppASD 6.0.2"}, "notes": ["The spins are turned slightly, with all the electrons free to relax, and the energy is mapped on E = −Σ J e·e over pairs of unit vectors, so a positive J favours parallel spins.", "The Curie–Weiss temperature is much rougher than an ordering temperature, and can have the wrong sign where couplings compete.", "A coupling's neighbours are the number of such pairs that an atom of its first site has, on average.", "The values leave out spin–orbit coupling.", "The remaining notes are on the crystal's structure and ground state.", "The magnetic orders were compared without spin–orbit coupling, which is strong on Ru and Ir, and can change which is lowest.", "r²SCAN can choose the wrong magnetic order, or give one to a crystal that really has none."], "caution": "Some of these results are doubtful; see the notes after them.", "structure": {"cell": {"a": 9.762, "b": 3.158, "c": 7.287, "beta": 90.13}, "sites": [["Ca", "4i", 0.249, 0, 0.7519], ["Ru", "2a", 0, 0, 0], ["Ir", "2c", 0, 0, 0.5], ["O", "4i", 0.0743, 0, 0.2486], ["O", "4i", 0.3736, 0, 0.4517], ["O", "4i", 0.3732, 0, 0.052]], "relaxed_in": "r²SCAN", "starting_structure": "a calculated one, made by putting other elements into a structure from the Materials Project or the Crystallography Open Database and relaxing it with the learned potential PET-OMat"}, "values": {"neel_temperature_K": 65, "mean_field_temperature_K": 224, "curie_weiss_temperature_K": -189, "model_keeps_the_order": true, "magnon_bandwidth_meV": 88, "fastest_magnon_speed_km_per_s": 31, "mean_spins_with_what_they_induce_μB": {"Ru": 1.75, "Ir": 0.77}, "chief_couplings": [{"pair": "Ru–Ru", "distance_Å": 3.16, "neighbours": 2, "spins": "opposed", "J_meV": -20.4}, {"pair": "Ru–Ru", "distance_Å": 6.8, "neighbours": 4, "spins": "half opposed", "J_meV": 0.23}, {"pair": "Ir–Ir", "distance_Å": 3.16, "neighbours": 2, "spins": "opposed", "J_meV": 3.3}, {"pair": "Ir–Ir", "distance_Å": 6.32, "neighbours": 2, "spins": "parallel", "J_meV": -2.3}, {"pair": "Ir–Ir", "distance_Å": 7.29, "neighbours": 2, "spins": "parallel", "J_meV": 1.7}, {"pair": "Ru–Ir", "distance_Å": 3.64, "neighbours": 2, "spins": "opposed", "J_meV": -12.7}, {"pair": "Ru–Ir", "distance_Å": 4.82, "neighbours": 2, "spins": "parallel", "J_meV": 1.1}, {"pair": "Ru–Ir", "distance_Å": 4.82, "neighbours": 2, "spins": "parallel", "J_meV": 0.6}]}, "ground_state": {"method": "r²SCAN", "program": "dft", "energy_above_hull_meV_per_atom": 6, "magnetic_order": "antiferromagnetic"}, "notes_on_the_results": {"notes": ["In this calculation it is an insulator, with a gap of 0.22 eV. That is judged on a k-mesh, between whose points so narrow a gap may close.", "All of one atom's couplings add up to: Ru +74.4, Ir +19.4 meV. In such a sum each counts as positive where it favours this order. The model fades them out between 7 and 14 Å, and each sum is of the faded ones, though the chief couplings are given whole. In the model, parallel spins lie 43 meV per spin above this order, with the structure held.", "This order isn't quite stable in the model, but cooling it in UppASD finds nothing that is lower by a thousandth of its energy.", "In one direction its order has next to no stiffness, since its layers or chains are hardly coupled or since couplings cancel, and a lone layer or chain of such spins never quite orders. So the Monte Carlo's figure is only an estimate: the temperature at which the order spreads across the finite sample that was simulated, or across one of its layers. Whether and where the real crystal orders would depend on its anisotropy and on quantum fluctuations, which are left out.", "The magnons are from linear spin-wave theory without anisotropy. The long waves' speed in the slowest direction couldn't be settled.", "The response is on a k-mesh of 140 points, with a smearing of 0.05 eV.", "Moments on 4d and 5d elements, here Ir and Ru, often shrink when they're turned far, which this model leaves out.", "With the same couplings, quantum spins that all had one S would have mean-field and Curie–Weiss temperatures (S + 1)/S times as large as these classical ones. But the model's moments differ in size, and if the real spins do too, no such factor holds.", "The remaining notes are on the crystal's structure and ground state.", "The gap with spin–orbit coupling isn't given, since it didn't pass our checks.", "In its magnetic order, a distortion strains the crystal by up to 0.5% and shifts atoms by up to 0.02 Å, which is averaged out in the structure that is given.", "Without a U, the gap in r²SCAN of a compound with moments on an open d shell can be several times too narrow."]}, "run_times": {"this_property": ["r²SCAN single point (20 atoms, 72 k-points, spin-polarised, light settings): 9 s on 16 vCPUs (AMD EPYC).", "r²SCAN single point with exchange couplings (20 atoms, 140 k-points, spin-polarised): 2.9 min on 16 vCPUs (Intel Xeon).", "UppASD, classical Heisenberg Monte Carlo temperature scan with the model's ground state and spin waves (4 spins and 384 couplings per cell, supercells of some thousands of spins): 1.8 min on 2 vCPUs (AMD EPYC).", "Together these used 53 vCPU-minutes."]}}